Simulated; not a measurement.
{"formula": "BiVO4", "space_group": "I4_1/amd", "property": "relaxed structure and ground state", "method": {"name": "SCAN", "program": "VASP 6.6.1", "in_general": "The crystal is relaxed with density functional theory in VASP, a plane-wave PAW code, using SCAN, a meta-GGA functional, with spin. DFT starts from a learned potential's guess (PET-MAD or PET-OMat) where that lies near the starting structure, and from the starting structure too where the guess goes far. A few collinear magnetic orders are tried wherever a moment survives, and the relaxation keeps the starting symmetry unless such an order lowers it. All this is at 0 K, for perfectly ordered crystals, without zero-point energy, spin–orbit coupling, a Hubbard U or long-range dispersion forces. VASP gives the energies, forces and stresses, and our own optimiser moves the atoms and the cell, with the stress corrected for the finite cutoff.", "caveats": ["Spin–orbit coupling, which is left out, may narrow this gap. In our tests on 266 insulators with bismuth, pooled over methods from PBE and r²SCAN to hybrids and G₀W₀, it took 0.45 eV off the gap in the median, and up to 1.7."]}, "structure": {"origin_choice": 2, "cell": {"a": 7.297, "c": 6.434}, "sites": [["Bi", "4a", 0, 0.75, 0.125], ["V", "4b", 0, 0.25, 0.375], ["O", "16h", 0, 0.0689, 0.2061]], "relaxed_in": "SCAN", "starting_structure": "a measured one from the Crystallography Open Database", "before_relaxation": {"space_group": "I4_1/amd", "origin_choice": 2, "cell": {"a": 7.303, "c": 6.584}, "sites": [["Bi", "4a", 0, 0.75, 0.125], ["V", "4b", 0, 0.25, 0.375], ["O", "16h", 0, 0.072, 0.208]]}}, "values": {"volume_Å3_per_atom": 14.27, "density_g_per_cm3": 6.28, "formation_energy_eV_per_atom": -2.064, "band_gap_eV": 2.92, "least_direct_gap_eV": 2.92, "magnetic_order": "none"}, "measured": ["Measured at an unlisted temperature: a = 7.303 Å and c = 6.584 Å (Neues Jahrbuch für Mineralogie, Monatshefte, page 151, 1981; COD 9011741). The relaxed volume is 2.4% smaller. In the measured cell, the relaxed fractional coordinates put every atom within 0.03 Å of its measured place."], "notes_on_the_results": {"notes": ["Relaxed BiVO₄: space group I4_1/amd, 12 atoms in the primitive cell, 14.27 Å³ per atom, 6.28 g/cm³", "Neighbours: Bi has 8 O (4 at 2.38 and 4 at 2.51 Å) [distorted BiO₈ triangular dodecahedron]. V has 4 O at 1.71 Å [VO₄ tetrahedron, angles 101 to 114°]. O has 1 V at 1.71 Å and 2 Bi at 2.38 and 2.51 Å. The shortest Bi–V distance is 3.22 Å, Bi–Bi 3.99 Å and V–V 3.99 Å.", "Formation energy: −2.064 eV per atom, from rhombohedral Bi (space group R-3m), bcc V (space group Im-3m, ferromagnetic in SCAN, unlike the real metal) and O₂ molecules.", "Magnetism: no moments survive from a start with parallel spins.", "Band gap (SCAN): 2.92 eV, direct, at a point near k = (0.02, 0, 0.66). Spin–orbit coupling, which is left out, may narrow this gap. In our tests on 266 insulators with bismuth, pooled over methods from PBE and r²SCAN to hybrids and G₀W₀, it took 0.45 eV off the gap in the median, and up to 1.7. Here k is in the reciprocal axes of the conventional cell."]}, "run_times": {"this_calculation": ["VASP, SCAN single point, 2 runs (12 atoms): 5.1 min (5×5×5 k-mesh) and 5.2 min (3×3×3 k-mesh, spin-polarised, light settings) on 4 vCPUs (AMD EPYC).", "The learned potential PET-OMat, finite-difference Hessian to precondition DFT's relaxation (12 atoms): 8 s on 4 vCPUs (Intel Xeon).", "VASP, SCAN relaxation (12 atoms, 3×3×3 k-mesh, 4 steps): 7.5 min on 16 vCPUs (AMD EPYC).", "VASP, SCAN single point with band energies (12 atoms, 4×4×4 k-mesh, bands at 197 k-points): 13 min on 16 vCPUs (Intel Xeon).", "Together these used 6.1 vCPU-hours."]}}